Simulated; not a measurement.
{"formula": "LiPu2Br6", "space_group": "P-31m", "property": "relaxed structure and formation energy", "method": {"name": "r²SCAN+rVV10", "program": "dft", "known_error": "On compounds of Pa to Cm in our tests, with or without rVV10, it missed over 50 measured formation enthalpies by 0.07 to 0.08 eV per atom and 147 volumes by 2.2% on average."}, "notes": ["A learned potential took the relaxation's first steps, and DFT finished it. No distortion of lower symmetry was looked for, except any that an order of spins or orbitals brings, so the crystal may be unstable against one.", "The values with spin–orbit coupling rest on a further run, with no atom moved and the spins started along c. All the others leave it out. With Pa to Cm we haven't tested the coupling's effect on the formation energy against measurement, and it can differ much between functionals and between programs.", "The hull is built from a list of measured and predicted phases of these elements, in the same method. Most of those were relaxed by a learned potential and then loosely by DFT, which in a few left the potential's cell as it was.", "In our tests the cohesive energies of Th to Cm missed by up to 1 eV per atom.", "The density takes Pu's mass number as 244.", "The formation energy is relative to bcc Li, distorted δ-Pu (not its usual form, antiferromagnetic in r²SCAN+rVV10, unlike the real metal) and solid Br₂.", "Our list of phases has no other structure of this formula, so none was compared.", "A partly filled 5f shell has several states in r²SCAN, and a calculation can end in one that is up to 0.1 eV per atom above the lowest, with another gap and another ranking of the magnetic orders. In our tests, r²SCAN's volumes for metals with moments on plutonium ran from 6% too small to 10% too large. In our tests, r²SCAN put plutonium's dihalides, Pu₂Cl₅ and Pu₂Br₅ 50 to 150 meV per atom below mixtures of the metal and the trihalide. That is doubtful, since a study of the phase diagram of Pu and PuCl₃ found no lower chloride (Los Alamos report LADC-5728).", "The moments on plutonium are the spins alone, without the orbital moment, which opposes the spin and is usually as large or larger. The real moments on plutonium, and their order, may be quite different, and in many such metals they vanish. With five 5f electrons plutonium's real moment is about 1 μB at most, and with six it is zero, so a larger spin here doesn't mean a larger real moment.", "Plutonium has no stable isotope, so this crystal is radioactive.", "Without a U, r²SCAN+rVV10 can turn an insulating oxide or halide with moments into a metal.", "r²SCAN+rVV10 can give a metal moments that are too large, or that the real one lacks, and can choose the wrong order."], "caution": "Some of these results are doubtful; see the notes after them.", "values": {"formation_energy_eV_per_atom": -1.853, "energy_above_hull_meV_per_atom": 37, "cohesive_energy_eV_per_atom": 3.84, "band_gap_eV": 0.0, "states_at_fermi_level_per_eV_per_atom": 0.8, "unenhanced_sommerfeld_coefficient_mJ_per_K2_per_mol_of_atoms": 1.89, "density_g_per_cm3": 5.61, "volume_Å3_per_atom": 32.06, "magnetic_order": "ferromagnetic", "kind_of_order_is_decided_in_this_method": false, "net_moment_μB_per_formula_unit": 11.0, "formation_energy_with_spin_orbit_eV_per_atom": -1.805, "band_gap_with_spin_orbit_eV": 0.0, "states_at_fermi_level_with_spin_orbit_per_eV_per_atom": 0.9, "dimensions_of_bonding": 2, "is_polar": false, "nearest_neighbours_Å": {"Li–Br": 2.8, "Pu–Br": 2.94}, "neighbours": {"Li": "6 Br at 2.80 Å [LiBr₆ octahedron]", "Pu": "6 Br at 2.94 Å [PuBr₆ octahedron, angles 83 to 94°]", "Br": "1 Li at 2.80 Å and 2 Pu at 2.94 Å"}, "lowest_mixture_of_other_formulas": [{"formula": "Pu2Br5", "space_group": "P2_1/m", "share_of_atoms": 0.778, "formation_energy_eV_per_atom": -1.935, "structure_is_by_analogy": true}, {"formula": "LiBr", "space_group": "Fm-3m", "share_of_atoms": 0.222, "formation_energy_eV_per_atom": -1.736, "structure_is_from": "the Materials Project"}], "energy_above_that_mixture_meV_per_atom": 37}, "structure": {"cell": {"a": 7.312, "c": 6.232}, "sites": [["Li", "1a", 0, 0, 0], ["Pu", "2c", "1/3", "2/3", 0], ["Br", "6k", 0.319, 0, 0.2499]], "relaxed_in": "r²SCAN+rVV10", "before_relaxation": {"source": "a calculated one from the Alexandria database", "space_group": "P-31m", "cell": {"a": 7.338, "c": 6.894}, "sites": [["Li", "1a", 0, 0, 0], ["Pu", "2c", "1/3", "2/3", 0], ["Br", "6k", 0.3231, 0, 0.2278]]}}, "notes_on_the_results": {"notes": ["The states at the Fermi level are averaged over about 0.1 eV. Its bands overlap so little that this average may be what gives it most of them, so they and the Sommerfeld coefficient are only rough.", "Through its 6 Br, Li shares edges with 6 Pu. Through its 6 Br, Pu shares edges with 3 Li and 3 Pu.", "The strongest bonds, judged by their lengths, form layers, and the shortest contact between those is Br–Br at 3.89 Å.", "The magnetic order is undecided, since the lowest states are too close to rank with confidence.", "A distortion to a lower symmetry strains the crystal by up to 0.4%, which is averaged out in the structure that is given.", "Any gap is under 0.05 eV, as the valence and conduction bands touch or nearly do. DFT can miss strong correlation in the 5f bands of plutonium, so the real states at the Fermi level may be quite different."]}, "run_times": {"relaxation_and_ground_state": ["The learned potential PET-OMat, first guess at the structure, which DFT may not use (9 atoms): 10 s on 4 vCPUs (AMD EPYC).", "r²SCAN+rVV10 single point, 14 runs (9 atoms, spin-polarised): from 48 s (96 k-points, light settings) to 2.7 min (64 k-points, light settings) on 4 vCPUs (Intel Xeon), summing to 20 min.", "r²SCAN+rVV10 single point, 14 runs (18 atoms, spin-polarised): from 8 s (48 k-points, light settings) to 2.1 min (180 k-points) on 16 vCPUs, summing to 7.1 min.", "r²SCAN+rVV10 relaxation, 7 runs (spin-polarised): from 24 s (9 atoms, 150 k-points, 2 steps) to 4.8 min (9 atoms, 120 k-points, 9 steps) on 16 vCPUs, summing to 19 min.", "r²SCAN+rVV10 single point with band energies, 2 runs (9 atoms, 300 k-points, spin-polarised): 52 s (bands at 215 k-points) and 87 s (bands at 22 k-points) on 16 vCPUs.", "r²SCAN+rVV10 single point with density of states (9 atoms, 64 k-points, 512-point k-mesh for the density of states, spin-polarised): 54 s on 16 vCPUs (Intel Xeon).", "r²SCAN+rVV10+SOC single point with density of states (9 atoms, 64 k-points, 512-point k-mesh for the density of states): 4.8 min on 16 vCPUs (Intel Xeon).", "Together these used 10 vCPU-hours."]}}